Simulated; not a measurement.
{"formula": "Hf2SnC", "space_group": "P6_3/mmc", "property": "the elastic constants, and the bulk, shear and Young's moduli", "method": {"name": "small strains, starting from the crystal as relaxed in revPBE+D3", "program": "our DFT code", "run_in": "revPBE+D3", "as_run": ["Our DFT code strained the relaxed crystal, in revPBE+D3."], "in_general": "The cell is strained slightly along each independent direction, its atoms are relaxed, and the elastic constants are read from the stresses, in the ground state's own method and magnetic order. The moduli are Hill's means for a dense polycrystal at 0 K. They say how a perfect crystal gives at first, and nothing of when it yields or breaks. Our DFT code, VASP or ABINIT gives the forces and stresses, and our own scripts fit the constants to them. Outside our DFT code they also relax the atoms, and they correct VASP's stress for its cutoff."}, "notes": ["Our DFT code strained the relaxed crystal, in revPBE+D3."], "values": {"bulk_modulus_in_GPa": 152, "shear_modulus_in_GPa": 98, "Young's_modulus_in_GPa": 242}, "structure": {"cell": {"a": 3.291, "c": 14.42}, "sites": [["Hf", "4f", "1/3", "2/3", 0.5859], ["Sn", "2c", "1/3", "2/3", 0.25], ["C", "2a", 0, 0, 0]], "relaxed_in": "revPBE+D3", "starting_structure": "a calculated one from the Materials Project"}, "notes_on_the_results": {"notes": ["Elastic constants in GPa (atoms relaxed under strains of about 2%, x along a and y in the plane of a and b): C₁₁ = 269, C₁₂ = 67.6, C₁₃ = 108, C₃₃ = 265, C₄₄ = 112.", "A polycrystal, by Hill's mean: bulk modulus 152 GPa, shear modulus 98.2 GPa, Young's modulus 242 GPa, Poisson's ratio 0.23."]}, "run_times": {"this_calculation": ["Our DFT code, revPBE+D3 relaxation in a fixed cell for the elastic constants, 4 runs (8 atoms, 2,205 k-points): from 17 s to 3.2 min (both of those: 4 steps) on 16 vCPUs, summing to 4.9 min."]}}